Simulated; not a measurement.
{"formula": "Rb2(OH)Br", "space_group": "P2_1/m", "property": "dielectric response", "method": {"name": "r²SCAN perturbation theory for the field, and r²SCAN+rVV10 finite displacements for the vibrations, at 0 K", "program": "dft"}, "notes": ["Harmonic stretches of bonds to H lie several per cent above the real ones.", "Any group that turns in the real crystal, and would add to the static permittivity, is held here in one orientation.", "The indices and the reflectance, at normal incidence, hold well below the gap and above the vibrations, and the polarisability is by Clausius and Mossotti's relation. A single permittivity is a mean over directions, and the single index and the reflectance follow from the mean electronic permittivity. The principal indices are listed lowest first, and the birefringence is their spread.", "Tensors have x along a and y in the plane of a and b, and a Born tensor is that of the atom at its site's listed position, with a row for each direction of the field. An element's sites are numbered in the structure's order.", "The listed frequencies are harmonic, at Γ and transverse, with each degenerate set given once. Stability away from Γ wasn't calculated.", "The remaining notes are on the crystal's structure and ground state.", "The gap in r²SCAN+rVV10 is typically 20 to 30% too narrow, by our tests."], "values": {"static_permittivity": 5.48, "electronic_permittivity": 2.46, "ionic_permittivity": 3.03, "refractive_index": 1.57, "principal_refractive_indices": [1.557, 1.572, 1.572], "birefringence": 0.014, "reflectance_below_the_gap": 0.049, "electronic_polarisability_Å3_per_formula_unit": 9.93, "static_permittivity_tensor": [[4.93, 0, -0.04], [0, 6.23, 0], [-0.04, 0, 5.29]], "electronic_permittivity_tensor": [[2.43, 0, -0.02], [0, 2.47, 0], [-0.02, 0, 2.46]], "born_charges_e": [{"site": "Rb1", "mean": 1.15, "tensor": [[1.1, 0, -0.04], [0, 1.16, 0], [-0.05, 0, 1.18]]}, {"site": "Rb2", "mean": 1.17, "tensor": [[1.21, 0, 0.04], [0, 1.12, 0], [0.04, 0, 1.18]]}, {"site": "O", "mean": -1.42, "tensor": [[-1.21, 0, 0.07], [0, -1.63, 0], [0.07, 0, -1.43]]}, {"site": "H", "mean": 0.23, "tensor": [[0.05, 0, -0.08], [0, 0.43, 0], [-0.09, 0, 0.22]]}, {"site": "Br", "mean": -1.13, "tensor": [[-1.15, 0, 0.02], [0, -1.09, 0], [0.02, 0, -1.15]]}], "infrared_active_frequencies_cm-1": [58, 72, 74, 89, 95, 107, 195, 195, 227, 521, 571, 3751], "permittivity_that_each_adds": [0.0, 0.01, 0.67, 0.55, 0.47, 0.1, 0.46, 0.38, 0.23, 0.11, 0.04, 0.0], "other_optical_frequencies_cm-1": [36, 41, 48, 73, 79, 79, 94, 96, 106, 187, 196, 228, 524, 579, 3750], "highest_polar_longitudinal_frequency_cm-1": 3751}, "structure": {"cell": {"a": 6.848, "b": 4.43, "c": 8.845, "beta": 108.38}, "sites": [["Rb", "2e", 0.207, 0.25, 0.3831], ["Rb", "2e", 0.2175, 0.25, 0.9643], ["O", "2e", 0.808, 0.25, 0.8291], ["H", "2e", 0.6595, 0.25, 0.7886], ["Br", "2e", 0.6764, 0.25, 0.3016]], "relaxed_in": "r²SCAN+rVV10", "starting_structure": "a calculated one from the Materials Project"}, "ground_state": {"method": "r²SCAN+rVV10", "program": "dft", "energy_above_hull_meV_per_atom": 9, "magnetic_order": "none"}, "notes_on_the_results": {"notes": ["Of the 3.03 that the ions add to the mean permittivity, 0.67 comes from the vibration at 74 cm⁻¹ (kinetic energy 69% Br and 29% Rb), 0.55 from that at 89 cm⁻¹ (64% Br and 36% Rb) and 0.47 from that at 95 cm⁻¹ (66% Br and 33% Rb). The polar vibrations' mean frequency, weighted by what each adds and taken over inverse squares, is 104 cm⁻¹.", "The lowest optical vibration's kinetic energy is 51% Rb and 45% Br, and the highest one's 94% H.", "The structure's symmetry forbids piezoelectricity."], "on_the_method": {"known_error": "In our tests against measurements, in r²SCAN, electronic permittivities of main-group and closed-shell compounds were typically 4% too high (65 crystals), and static ones under 20 were 4% off (85, mostly measured at room temperature), but no tested crystal was molecular or hydrogen-bonded."}}, "run_times": {"this_property": ["r²SCAN+rVV10 finite-difference Γ-point phonons with their ground state (10 atoms, 36 k-points): 47 s on 16 vCPUs (AMD EPYC).", "r²SCAN DFPT permittivity and Born charges with their ground state (10 atoms, 36 k-points, further k-points of its own for the field's response): 10 s on 16 vCPUs (AMD EPYC).", "Together these used 15 vCPU-minutes."]}}